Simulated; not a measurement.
{"formula": "Cd2Ta2O7", "space_group": "Fd-3m", "property": "orbital make-up of the electronic states", "method": {"name": "r²SCAN, with Löwdin's projections of the states", "program": "our DFT code", "known_error": "In our tests on 61 crystals, our DFT code and VASP agreed within 0.05 eV on a centre and 1 point on a share nine times in ten, but another choice of orbitals often changes a share by 10 to 60% of itself, and typically moves a centre by 0.1 eV, or by 0.3 for an early metal's d and 0.7 for a metal's p."}, "notes": ["Our DFT code projects the states on free atoms' orbitals, made orthogonal by Löwdin's method, and our own script averages over energy, so counts and shares are approximate.", "A shell's centre is the mean energy of the middle 80% of its filled states, over all its element's atoms, and its marks are the means around their 10% and 90% points. Its count includes its share of the bonds, so a formally empty shell has one too.", "What a shell has below the lowest energy that is counted, as in the 2s bands of N, O and F, is left out, so its count can be short.", "In our tests against measurement (in arXiv:1505.05245 and arXiv:2007.11150), r²SCAN put the d states of Zn and Cd 1.6 to 3.2 eV too high.", "Energies are from the valence-band top, and states are counted down to −12 eV, or −17 for Cd 4d. A shell may have gaps between its marks, so its centre is a mean and needn't be a level. Weight in a distant band can pull a mark far out, and the centre too.", "The shares of the highest filled and the lowest empty state are means over any states that are degenerate with them. Those within 0.3 eV can differ, since a flatter band nearby can outweigh that state.", "These states are calculated without spin–orbit coupling, which would split Ta 5d.", "The remaining notes are on the crystal's structure and ground state.", "The gap in r²SCAN is typically 20 to 30% too narrow, by our tests."], "caution": "Some of these results are doubtful; see the notes after them.", "structure": {"origin_choice": 2, "cell": {"a": 10.391}, "sites": [["Cd", "16c", 0, 0, 0], ["Ta", "16d", 0.5, 0.5, 0.5], ["O", "8a", 0.125, 0.125, 0.125], ["O", "48f", 0.4321, 0.125, 0.125]], "relaxed_in": "r²SCAN", "starting_structure": "a measured one from the Crystallography Open Database"}, "values": {"filled_shells": {"Cd 4d": {"electrons_per_atom": 10.0, "centre_eV": -6.04, "lower_mark_eV": -6.3, "upper_mark_eV": -5.0}, "Ta 5d": {"electrons_per_atom": 2.3, "centre_eV": -3.82, "lower_mark_eV": -5.4, "upper_mark_eV": -1.5}, "O 2p": {"electrons_per_atom": 5.0, "centre_eV": -2.13, "lower_mark_eV": -4.9, "upper_mark_eV": -0.4}}, "shares_within_0.3_eV_of_the_valence_band_top_percent": {"O 2p": 84, "Cd 4d": 7, "Ta 5d": 2, "the rest": 6}, "shares_within_0.3_eV_of_the_conduction_band_bottom_percent": {"Ta 5d": 12, "O 2p": 4, "the rest": 84}, "shares_of_the_highest_filled_state_percent": {"O 2p": 84, "Cd 4d": 8, "Ta 5d": 2, "the rest": 7}, "shares_of_the_lowest_empty_state_percent": {"Ta 5d": 11, "the rest": 88}}, "ground_state": {"method": "r²SCAN", "program": "our DFT code", "energy_above_hull_meV_per_atom": 0, "magnetic_order": "none"}, "notes_on_the_results": {"notes": ["The rest of the states lies in shells that aren't named, such as most elements' outer s, or in no orbital, as between the atoms. At the conduction-band bottom it is so large that the named shells are a poor description. Most metals' empty p shells aren't projected on, so their neighbours' counts and shares take in part of that weight."]}, "run_times": {"this_property": ["Our DFT code, r²SCAN single point with density of states (22 atoms, 5×5×5 k-mesh, 10×10×10 k-mesh for the density of states): 13 s on 16 vCPUs (AMD EPYC)."]}}